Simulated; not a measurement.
{"formula": "V(BF4)F", "space_group": "C2/c", "property": "refractive index and optical absorption", "method": {"name": "r²SCAN+U by independent particles, moved to HSE06's gap, without excitons, local fields, phonons or spin–orbit coupling", "program": "dft", "known_error": "We have no test on magnets, and in our tests on 54 other crystals with direct gaps over 1.2 eV, it missed the refractive index measured below the gap by 3% on average."}, "notes": ["In a magnet one shift for all transitions is crude, and those within an ion's own shell, which colour many such crystals, are missing.", "The onsets share the error of HSE06's gap. In our tests on 44 magnetic insulators of 3d metals, HSE06 missed the measured gap, mostly an edge of absorption, by 0.7 eV on average, and was usually too wide.", "The remaining notes are on the crystal's structure and ground state.", "In our tests on five chlorides and bromides, the gap in r²SCAN with a U was up to 1.5 eV too narrow. We have tested no fluoride, whose gap may be several eV too narrow.", "r²SCAN+U can choose the wrong magnetic order, or give one to a crystal that really has none."], "caution": "Some of these results are doubtful; see the notes after them.", "structure": {"cell": {"a": 7.015, "b": 7.951, "c": 7.423, "beta": 117.48}, "sites": [["V", "4a", 0, 0, 0], ["B", "4e", 0, 0.3422, 0.25], ["F", "4e", 0, 0.9057, 0.25], ["F", "8f", 0.0793, 0.2409, 0.1451], ["F", "8f", 0.1653, 0.4437, 0.3891]], "relaxed_in": "r²SCAN+U (U = 1 eV on V)", "starting_structure": "a calculated one from the Alexandria database"}, "values": {"refractive_index_at_long_wavelengths": 1.39, "electronic_permittivity": 1.93, "refractive_index_at_589_nm": 1.4, "refractive_index_at_589_nm_by_polarisation": {"perpendicular to the bc plane": 1.38, "along b": 1.39, "along c": 1.42}, "birefringence_at_long_wavelengths": 0.04, "birefringence_at_589_nm": 0.043, "abbe_number": 91, "onset_of_direct_absorption_at_1_per_μm_eV": 5.73, "onset_above_band_gap_eV": 1.33, "onset_of_direct_absorption_at_10_per_μm_eV": 6.15, "direct_absorption_at_589_nm_per_μm": 0, "efficiency_of_an_ideal_solar_cell_0.5_μm_thick_by_direct_absorption_percent": 0.0}, "ground_state": {"method": "r²SCAN+U", "program": "dft", "energy_above_hull_meV_per_atom": 26, "magnetic_order": "antiferromagnetic"}, "notes_on_the_results": {"notes": ["Every transition is moved up by 1.06 eV, which makes the least direct gap 4.44 eV, as in HSE06. The band gap in HSE06 is 4.40 eV, and without phonons nothing is absorbed between the two.", "The transition across r²SCAN+U's least direct gap, at Γ, is forbidden or nearly so: its Kane energy 2|p|²/m is under 0.01 eV. No transition at that point up to 3.0 eV higher has a mean Kane energy of 1 eV.", "Direct absorption that is under 1 per μm, but can still matter in a thick piece, begins at the least direct gap of 4.44 eV.", "Some polarisation reaches 1 per μm at 5.69 eV, but from 7.17 to 7.83 eV none does, and only at 8.07 eV do they all. The first polarisation lies at 3° from c and the last at 4° from a, 63° apart. In between, the strongest absorption falls back to 0.74 per μm, at 7.43 eV.", "Up to 11 eV, the mean ε₂, smoothed, has a peak of 0.35 at 6.2 eV.", "A weaker band lies below the main absorption, and the onset at 1 per μm may be either's.", "The remaining notes are on the crystal's structure and ground state.", "In rougher runs, whose k-points may differ, another magnetic order has nearly the lowest one's energy, and a gap in r²SCAN+U that is about 0.4 eV narrower."]}, "run_times": {"this_property": ["HSE06 single point with band energies (14 atoms, 30 k-points, bands at 5 k-points, spin-polarised): 28 s on 16 vCPUs (AMD EPYC).", "r²SCAN+U single point with independent-particle optics, 2 runs (14 atoms, 243 k-points, spin-polarised): 44 s (1 k-point for the optics, 32 empty bands) and 10 min (51 empty bands) on 16 vCPUs (AMD EPYC).", "Together these used 3.1 vCPU-hours."]}}